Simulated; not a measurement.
{"formula": "Y4PtIn", "space_group": "F-43m", "property": "relaxed structure and formation energy", "method": {"name": "r²SCAN", "program": "dft", "known_error": "On alloys and other crystals with few anions or none in our tests, it missed measured formation enthalpies by 0.05 eV per atom and volumes by 1.5% on average. Its competing phases and elements may have used any of our builds. Put on one zero, their energies agreed within 0.13 meV per atom in nine of ten, but about one magnetic run in fifty ended in another state."}, "notes": ["A learned potential took the relaxation's first steps, and DFT finished it. No distortion of lower symmetry was looked for, except any that an order of spins or orbitals brings, so the crystal may be unstable against one.", "The values with spin–orbit coupling rest on a further run, with no atom moved. All the others leave it out.", "The hull is built from a list of measured and predicted phases of these elements, in the same method. Most of those were relaxed by a learned potential and then loosely by DFT, which in a few left the potential's cell as it was.", "In our tests the cohesive energies of 22 transition metals missed by 0.4 eV per atom on average, and a compound carries its elements' errors in proportion.", "The states at the Fermi level are averaged over about 0.1 eV.", "A label such as Y1 counts that element's sites, in the structure's order.", "The formation energy is relative to hcp Y (ferromagnetic in r²SCAN, unlike the real metal; the moments lower that metal by about 40 meV per Y atom), fcc Pt and tetragonal In.", "Our list of phases has no other structure of this formula, so none was compared."], "structure": {"cell": {"a": 13.769}, "sites": [["Y", "16e", 0.1011, 0.1011, 0.1011], ["Y", "24f", 0.3113, 0, 0], ["Y", "24g", 0.5595, 0.25, 0.25], ["Pt", "16e", 0.8927, 0.8927, 0.8927], ["In", "16e", 0.3335, 0.3335, 0.3335]], "relaxed_in": "r²SCAN", "before_relaxation": {"source": "a calculated one from the Alexandria database", "space_group": "F-43m", "cell": {"a": 13.789}, "sites": [["Y", "16e", 0.1017, 0.1017, 0.1017], ["Y", "24f", 0.3123, 0, 0], ["Y", "24g", 0.5601, 0.25, 0.25], ["Pt", "16e", 0.8931, 0.8931, 0.8931], ["In", "16e", 0.3336, 0.3336, 0.3336]]}}, "values": {"formation_energy_eV_per_atom": -0.76, "energy_above_hull_meV_per_atom": 1, "cohesive_energy_eV_per_atom": 4.85, "band_gap_eV": 0.0, "states_at_fermi_level_per_eV_per_atom": 0.88, "unenhanced_sommerfeld_coefficient_mJ_per_K2_per_mol_of_atoms": 2.07, "density_g_per_cm3": 6.77, "volume_Å3_per_atom": 27.19, "magnetic_order": "none", "formation_energy_with_spin_orbit_eV_per_atom": -0.759, "band_gap_with_spin_orbit_eV": 0.0, "states_at_fermi_level_with_spin_orbit_per_eV_per_atom": 0.83, "dimensions_of_bonding": 3, "is_polar": false, "nearest_neighbours_Å": {"Y–Pt": 2.86, "In–In": 3.25, "Y–In": 3.26}, "neighbours": {"Y1": "3 Pt at 2.87 Å, 3 In at 3.44 Å and 6 Y (3 at 3.50 and 3 at 3.65 Å)", "Y2": "2 In at 3.26 Å, 10 Y (2 at 3.50, 4 at 3.64 and 4 at 3.67 Å) and 2 Pt at 3.50 Å", "Y3": "2 Pt at 2.86 Å (153° apart), 2 In at 3.51 Å and 10 Y (4 at 3.64, 2 at 3.65 and 4 at 3.71 Å)", "Pt": "9 Y (3 at 2.86, 3 at 2.87 and 3 at 3.50 Å)", "In": "3 In at 3.25 Å and 9 Y (3 at 3.26, 3 at 3.44 and 3 at 3.51 Å) [icosahedron]"}, "lowest_mixture_of_other_formulas": [{"formula": "Y8PtIn3", "space_group": "P6_3mc", "share_of_atoms": 0.667, "formation_energy_eV_per_atom": -0.642, "structure_is_by_analogy": true}, {"formula": "Y2Pt", "space_group": "Pnma", "share_of_atoms": 0.333, "formation_energy_eV_per_atom": -0.998, "structure_is_from": "the Materials Project"}], "energy_above_that_mixture_meV_per_atom": 1}, "notes_on_the_results": {"notes": ["The relaxed crystal is itself among the listed phases, one from Alexandria.", "No lower state came from starting with parallel or opposed spins. The first, coarse run had moments, which died in the relaxation."]}, "run_times": {"relaxation_and_ground_state": ["The learned potential PET-MAD, first guess at the structure, which DFT may not use (24 atoms): 11 s on 4 vCPUs (Intel Xeon).", "r²SCAN single point, 21 runs: from 16 s (24 atoms, 16 k-points, spin-polarised) to 6.6 min (48 atoms, 32 k-points, spin-polarised, light settings) on 4 vCPUs, summing to 33 min.", "r²SCAN relaxation, 2 runs (24 atoms, 4×4×4 k-mesh, spin-polarised, 5 steps): 2.8 to 4.6 min each on 4 vCPUs.", "r²SCAN single point with band energies (24 atoms, 4×4×4 k-mesh, bands at 32 k-points): 85 s on 4 vCPUs (Intel Xeon 6975P-C).", "r²SCAN single point with density of states (24 atoms, 3×3×3 k-mesh, 6×6×6 k-mesh for the density of states): 14 s on 16 vCPUs (AMD EPYC).", "r²SCAN+SOC single point with density of states (24 atoms, 3×3×3 k-mesh, 6×6×6 k-mesh for the density of states): 37 s on 16 vCPUs (AMD EPYC).", "Together these used 3.0 vCPU-hours."]}}